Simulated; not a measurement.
{"formula": "Rb2BaThSe4", "space_group": "P2/m", "property": "electric field gradients and quadrupole couplings", "method": {"name": "r²SCAN+rVV10", "program": "dft", "known_error": "In our tests on 74 crystals, 83 quadrupole couplings of various elements lay typically 10% from the measured ones, and within 25% four times in five, though small ones can be far off."}, "notes": ["The gradients are for atoms at rest. Vzz is the tensor's principal value of largest size. A coupling is the size of eQVzz/h, for the isotope's tabulated quadrupole moment Q (Stone, IAEA, INDC(NDS)-0833, 2021). A site's number counts its element's sites in the structure's order.", "Spin–orbit coupling is left out, which can move the gradients at and beside Th. In our tests it moved some heavy elements' by next to nothing, and Bi's in Bi₂Se₃ by over half.", "We haven't compared a gradient at Th with measurement, so the known error doesn't cover it.", "The remaining notes are on the crystal's structure and ground state.", "The gap in r²SCAN+rVV10 is typically 20 to 30% too narrow, by our tests."], "caution": "Some of these results are doubtful; see the notes after them.", "structure": {"cell": {"a": 7.958, "b": 4.493, "c": 8.274, "beta": 108.1}, "sites": [["Rb", "1a", 0, 0, 0], ["Rb", "1e", 0.5, 0.5, 0], ["Ba", "1f", 0, 0.5, 0.5], ["Th", "1g", 0.5, 0, 0.5], ["Se", "2m", 0.2697, 0, 0.7091], ["Se", "2n", 0.2892, 0.5, 0.2966]], "relaxed_in": "r²SCAN+rVV10", "starting_structure": "a calculated one from the Alexandria database"}, "values": {"sites": {"Rb1": {"Vzz_1e21_V_per_m2": -2.28, "asymmetry": 0.79, "Vzz_axis": "at 41° to its shortest bond (to Se)", "isotope": "87Rb", "quadrupole_coupling_size_MHz": 7.36, "highest_NQR_line_MHz": 4.04}, "Rb2": {"Vzz_1e21_V_per_m2": -4.24, "asymmetry": 0.56, "Vzz_axis": "at 45° to its shortest bond (to Se)", "isotope": "87Rb", "quadrupole_coupling_size_MHz": 13.7, "highest_NQR_line_MHz": 7.19}, "Ba": {"Vzz_1e21_V_per_m2": 7.37, "asymmetry": 0.83, "isotope": "137Ba", "quadrupole_coupling_size_MHz": 42.0, "highest_NQR_line_MHz": 23.3}, "Th": {"Vzz_1e21_V_per_m2": 19.1, "asymmetry": 0.97, "isotope": "229Th", "quadrupole_coupling_size_MHz": 1436, "highest_NQR_line_MHz": 382}, "Se1": {"Vzz_1e21_V_per_m2": -2.92, "asymmetry": 0.58}, "Se2": {"Vzz_1e21_V_per_m2": -5.69, "asymmetry": 0.28}}}, "ground_state": {"method": "r²SCAN+rVV10", "program": "dft", "energy_above_hull_meV_per_atom": 16, "magnetic_order": "none"}, "notes_on_the_results": {"notes": ["Where the asymmetry is near 1, Vzz's sign and axis say little."]}, "run_times": {"this_property": ["r²SCAN+rVV10 single point with electric field gradients (8 atoms, 140 k-points): 25 s on 4 vCPUs (Intel Xeon)."]}}